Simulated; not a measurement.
{"formula": "Zr2NbGe6", "space_group": "C222", "property": "orbital make-up of the electronic states", "method": {"name": "r²SCAN, with Löwdin's projections of the states", "program": "our DFT code", "known_error": "In our tests on 61 crystals, our DFT code and VASP agreed within 0.05 eV on a centre and 1 point on a share nine times in ten, but another choice of orbitals often changes a share by 10 to 60% of itself, and typically moves a centre by 0.1 eV, or by 0.3 for an early metal's d and 0.7 for a metal's p."}, "notes": ["Our DFT code projects the states on free atoms' orbitals, made orthogonal by Löwdin's method, and our own script averages over energy, so counts and shares are approximate.", "A shell's centre is the mean energy of the middle 80% of its filled states, over all its element's atoms, and its marks are the means around their 10% and 90% points. Its count includes its share of the bonds, so a formally empty shell has one too.", "Energies are from the Fermi level, and states are counted down to −17 eV. A shell may have gaps between its marks, so its centre is a mean and needn't be a level. Weight in a distant band can pull a mark far out, and the centre too.", "Densities of states are of both spins, and are converged to about 5%, except beside narrow peaks and in dips. Those at the Fermi level are averaged over about 0.1 eV, so beside a steep edge they take in its tail.", "The rest of the states lies in shells that aren't named, such as most elements' outer s, or in no orbital, as between the atoms. Most metals' empty p shells aren't projected on, so their neighbours' counts and shares take in part of that weight."], "values": {"filled_shells": {"Zr 4d": {"electrons_per_atom": 3.2, "centre_eV": -2.18, "lower_mark_eV": -7.3, "upper_mark_eV": -0.4}, "Nb 4d": {"electrons_per_atom": 4.4, "centre_eV": -2.11, "lower_mark_eV": -6.6, "upper_mark_eV": -0.6}, "Ge 4s": {"electrons_per_atom": 1.4, "centre_eV": -8.26, "lower_mark_eV": -11.2, "upper_mark_eV": -3.3}, "Ge 4p": {"electrons_per_atom": 2.6, "centre_eV": -3.2, "lower_mark_eV": -8.4, "upper_mark_eV": -0.9}}, "states_at_the_fermi_level_per_eV_per_atom": 0.29, "mean_states_per_eV_per_atom_in_ranges_from_the_fermi_level": {"−1.5 to 0 eV": 0.7, "−0.3 to 0 eV": 0.36, "0 to 0.3 eV": 0.25, "0 to 1.5 eV": 0.32}, "shares_at_the_fermi_level_percent": {"Zr 4d": 40, "Ge 4p": 31, "Nb 4d": 23, "Ge 4s": 4, "the rest": 3}, "states_at_the_fermi_level_per_eV_per_atom_of_its_element": {"Zr 4d": 0.51, "Nb 4d": 0.59, "Ge 4s": 0.018, "Ge 4p": 0.13}}, "structure": {"cell": {"a": 5.079, "b": 8.847, "c": 6.97}, "sites": [["Zr", "4k", 0.25, 0.25, 0.6661], ["Nb", "2a", 0, 0, 0], ["Ge", "4g", 0, 0.3343, 0], ["Ge", "8l", 0.2439, 0.42, 0.3278]], "relaxed_in": "r²SCAN", "starting_structure": "a calculated one from the Alexandria database"}, "ground_state": {"method": "r²SCAN", "program": "our DFT code", "energy_above_hull_meV_per_atom": 82, "magnetic_order": "none"}, "notes_on_the_results": {"notes": ["Within 1.5 eV of the Fermi level the density of states, per eV and atom and averaged over about 0.1 eV, is highest (1.11) at −1.40 eV. It stays above half of that from −2.18 to −0.58 eV, which reaches beyond those 1.5 eV. Within 1.5 eV of the Fermi level it is lowest (0.21) at +0.35 eV."]}, "run_times": {"this_property": ["Our DFT code, r²SCAN single point with density of states (9 atoms, 320 k-points, 2,250-point k-mesh for the density of states): 46 s on 16 vCPUs (AMD EPYC)."]}}